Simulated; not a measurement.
{"formula": "La2Pd6Ga", "space_group": "R-3m", "property": "electric field gradients and quadrupole couplings", "method": {"name": "r²SCAN", "program": "our DFT code", "known_error": "In our tests on 74 crystals, 83 quadrupole couplings of various elements lay typically 10% from the measured ones, and within 25% four times in five, though small ones can be far off."}, "notes": ["The gradients are for atoms at rest. Vzz is the tensor's principal value of largest size. A coupling is the size of eQVzz/h, for the isotope's tabulated quadrupole moment Q (Stone, IAEA, INDC(NDS)-0833, 2021).", "The gradient at Pd is what is left of large parts that cancel. In our repeats of gradients over 0.3 × 10²¹ V/m² that passed our other checks, our DFT code's and VASP's sizes differed by over a quarter at 3 of 36 sites of Pd and 12 of 55 of Pt."], "caution": "Some of these results are doubtful; see the notes after them.", "values": {"sites": {"La": {"Vzz_1e21_V_per_m2": -1.05, "asymmetry": 0.0, "isotope": "139La", "quadrupole_coupling_size_MHz": 5.25, "highest_NQR_line_MHz": 1.12}, "Pd": {"Vzz_1e21_V_per_m2": -10.6, "asymmetry": 0.87, "isotope": "105Pd", "quadrupole_coupling_size_MHz": 168, "highest_NQR_line_MHz": 45.5}, "Ga": {"Vzz_1e21_V_per_m2": -6.95, "asymmetry": 0.0, "Vzz_axis": "along c", "isotope": "69Ga", "quadrupole_coupling_size_MHz": 28.7, "highest_NQR_line_MHz": 14.4}}}, "structure": {"cell": {"a": 5.818, "c": 17.574}, "sites": [["La", "6c", 0, 0, 0.2647], ["Pd", "18h", 0.1618, 0.8382, 0.5644], ["Ga", "3a", 0, 0, 0]], "relaxed_in": "r²SCAN", "starting_structure": "a guess, made by putting other elements into another crystal's structure, and relaxing or resizing it with learned potentials"}, "ground_state": {"method": "r²SCAN", "program": "our DFT code", "energy_above_hull_meV_per_atom": 0, "magnetic_order": "none"}, "notes_on_the_results": {"notes": ["By Löwdin's projections, Ga's p orbital along the axis of Vzz holds 0.92 electrons, and the two across it 0.75 each on average. These counts move charge from anions to cations, so they compare only between sites with like neighbours, and to about 0.03 electron. In our tests an imbalance of under 0.2 electron followed the gradient poorly.", "At La and Pd, a coarser mesh of k-points may change the gradient by up to a quarter, or by 0.04 × 10²¹ V/m² where it is small.", "Where the asymmetry is near 1, Vzz's sign and axis say little.", "The remaining notes are on the crystal's structure and ground state.", "Learned potentials relaxed some other structures of this formula and put them higher, and DFT didn't calculate them, so one may still be lower."]}, "run_times": {"this_property": ["Our DFT code, r²SCAN single point with electric field gradients, 2 runs (9 atoms): 11 s (11×11×11 k-mesh) and 21 s (14×14×14 k-mesh) on 16 vCPUs (AMD EPYC).", "Our DFT code, r²SCAN single point (9 atoms, 675 k-points): 29 s on 4 vCPUs (AMD EPYC).", "Together these used 10 vCPU-minutes."]}}